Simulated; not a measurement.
{"formula": "C8H6ClNO4", "space_group": "P-1", "property": "electric field gradients and quadrupole couplings", "method": {"name": "r²SCAN+rVV10", "program": "dft", "known_error": "In our tests on 74 crystals, 83 quadrupole couplings of various elements lay typically 10% from the measured ones, and within 25% four times in five, though small ones can be far off."}, "notes": ["The gradients are for atoms at rest. Vzz is the tensor's principal value of largest size. A coupling is the size of eQVzz/h, for the isotope's tabulated quadrupole moment Q (Stone, IAEA, INDC(NDS)-0833, 2021). A site's number counts its element's sites in the structure's order.", "Our tests had no ²H, and no ¹⁴N in a molecule. Where water or a CH₃, NH₃ or NH₄ group turns, a measured coupling is an average, and can be far smaller.", "The remaining notes are on the crystal's structure and ground state.", "In a crystal of molecules, the gap in r²SCAN+rVV10 was typically 35 to 45% narrower than by G₀W₀ in our tests."], "caution": "Some of these results are doubtful; see the notes after them.", "structure": {"cell": {"a": 7.151, "b": 7.137, "c": 9.527, "alpha": 96.97, "beta": 95.94, "gamma": 119.22}, "sites": [["C", "2i", 0.0614, 0.3081, 0.1984], ["C", "2i", 0.1131, 0.7228, 0.9167], ["C", "2i", 0.1158, 0.8033, 0.0576], ["C", "2i", 0.2056, 0.4143, 0.4461], ["C", "2i", 0.2756, 0.6774, 0.8867], ["C", "2i", 0.2832, 0.844, 0.1663], ["C", "2i", 0.4391, 0.713, 0.9962], ["C", "2i", 0.4462, 0.7986, 0.1371], ["H", "2i", -0.008, 0.8403, 0.0832], ["H", "2i", 0.1669, 0.4784, 0.5409], ["H", "2i", 0.1885, 0.2553, 0.4518], ["H", "2i", 0.2759, 0.616, 0.7773], ["H", "2i", 0.3693, 0.529, 0.4316], ["H", "2i", 0.4337, 0.3195, 0.028], ["O", "2i", 0.0474, 0.39, 0.3273], ["O", "2i", 0.1126, 0.8777, 0.3513], ["O", "2i", 0.2008, 0.2626, 0.1777], ["O", "2i", 0.4617, 0.0978, 0.3775], ["N", "2i", 0.287, 0.9465, 0.3101], ["Cl", "2i", 0.3479, 0.1638, 0.7319]], "relaxed_in": "r²SCAN+rVV10", "starting_structure": "a measured one from the Crystallography Open Database"}, "values": {"sites": {"C1": {"Vzz_1e21_V_per_m2": 3.22, "asymmetry": 0.97}, "C2": {"Vzz_1e21_V_per_m2": 1.96, "asymmetry": 0.62}, "C3": {"Vzz_1e21_V_per_m2": 3.4, "asymmetry": 0.3}, "C4": {"Vzz_1e21_V_per_m2": 5.3, "asymmetry": 0.03}, "C5": {"Vzz_1e21_V_per_m2": 3.77, "asymmetry": 0.13}, "C6": {"Vzz_1e21_V_per_m2": 2.37, "asymmetry": 0.96}, "C7": {"Vzz_1e21_V_per_m2": 2.82, "asymmetry": 0.43}, "C8": {"Vzz_1e21_V_per_m2": -3.23, "asymmetry": 0.35}, "H1": {"Vzz_1e21_V_per_m2": 2.84, "asymmetry": 0.05, "isotope": "2H", "quadrupole_coupling_size_MHz": 0.197, "highest_NQR_line_MHz": 0.15}, "H2": {"Vzz_1e21_V_per_m2": 2.8, "asymmetry": 0.11, "isotope": "2H", "quadrupole_coupling_size_MHz": 0.193, "highest_NQR_line_MHz": 0.15}, "H3": {"Vzz_1e21_V_per_m2": 2.7, "asymmetry": 0.1, "isotope": "2H", "quadrupole_coupling_size_MHz": 0.186, "highest_NQR_line_MHz": 0.145}, "H4": {"Vzz_1e21_V_per_m2": 2.88, "asymmetry": 0.05, "isotope": "2H", "quadrupole_coupling_size_MHz": 0.199, "highest_NQR_line_MHz": 0.152}, "H5": {"Vzz_1e21_V_per_m2": 2.76, "asymmetry": 0.11, "isotope": "2H", "quadrupole_coupling_size_MHz": 0.19, "highest_NQR_line_MHz": 0.148}, "H6": {"Vzz_1e21_V_per_m2": 2.77, "asymmetry": 0.07, "isotope": "2H", "quadrupole_coupling_size_MHz": 0.192, "highest_NQR_line_MHz": 0.147}, "O1": {"Vzz_1e21_V_per_m2": 15.3, "asymmetry": 0.33, "isotope": "17O", "quadrupole_coupling_size_MHz": 9.5, "highest_NQR_line_MHz": 2.79}, "O2": {"Vzz_1e21_V_per_m2": -22.2, "asymmetry": 0.63, "isotope": "17O", "quadrupole_coupling_size_MHz": 13.8, "highest_NQR_line_MHz": 3.87}, "O3": {"Vzz_1e21_V_per_m2": -14.7, "asymmetry": 0.05, "isotope": "17O", "quadrupole_coupling_size_MHz": 9.09, "highest_NQR_line_MHz": 2.73}, "O4": {"Vzz_1e21_V_per_m2": -22.5, "asymmetry": 0.59, "isotope": "17O", "quadrupole_coupling_size_MHz": 13.9, "highest_NQR_line_MHz": 3.95}, "N": {"Vzz_1e21_V_per_m2": -1.87, "asymmetry": 0.31, "isotope": "14N", "quadrupole_coupling_size_MHz": 0.923, "highest_NQR_line_MHz": 0.763}, "Cl": {"Vzz_1e21_V_per_m2": 37.0, "asymmetry": 0.22, "Vzz_axis": "towards a neighbouring C", "isotope": "35Cl", "quadrupole_coupling_size_MHz": 73.2, "highest_NQR_line_MHz": 36.9}}}, "ground_state": {"method": "r²SCAN+rVV10", "program": "dft", "energy_above_hull_meV_per_atom": 428, "magnetic_order": "none"}, "notes_on_the_results": {"notes": ["By Löwdin's projections, Cl's p orbital along the axis of Vzz holds 1.24 electrons, and the two across it 1.92 each on average. These counts move charge from anions to cations, so they compare only between sites with like neighbours, and to about 0.03 electron. In our tests such counts followed large changes of a gradient, but not always those of about 10%.", "Where the asymmetry is near 1, Vzz's sign and axis say little.", "The remaining notes are on the crystal's structure and ground state.", "Its volume ends 9% smaller than in the measured structure from which it began. The calculation leaves out thermal and zero-point expansion."]}, "run_times": {"this_property": ["r²SCAN+rVV10 single point with electric field gradients (40 atoms, 100 k-points): 19 s on 16 vCPUs (AMD EPYC).", "r²SCAN+rVV10 single point (40 atoms, 100 k-points): 27 s on 16 vCPUs (AMD EPYC).", "Together these used 12 vCPU-minutes."]}}